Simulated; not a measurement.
{"formula": "V6FeRu5", "space_group": "Immm", "property": "Mössbauer parameters", "of": {"nucleus": "99Ru"}, "method": {"name": "r²SCAN", "program": "dft", "known_error": "In our tests its isomer shifts missed 11 measured ones by 0.06 mm/s on average, of a range of 1.9."}, "notes": ["The parameters are for atoms at rest. Velocities are for the γ ray of 89.4 keV. The coupling is eQVzz, for the excited level's tabulated quadrupole moment Q of +231 mb (Stone, IAEA, INDC(NDS)-0833, 2021). A site's number counts its element's sites in the structure's order.", "The hyperfine field rests on the calculated magnetic order, leaves out its orbital and dipolar parts, which can be as large, and isn't given as a value. In our tests on two oxides, with parallel spins, it was 0.9 and 2.9 times the measured one.", "The isomer shift is against Ru metal, from the density at the nucleus by a straight line that is fitted to the measured shifts of 11 sites. Four of those are complex ions, which we calculated in salts of our own choice. We haven't compared this nucleus's calculated couplings with measured ones.", "The gradients are those of the magnetic state, whose order, uneven filling of the orbitals or slight distortion can give a site a gradient or an asymmetry that the structure's symmetry forbids.", "Where the asymmetry is near 1, the signs and Vzz's axis say little.", "The remaining notes are on the crystal's structure and ground state.", "r²SCAN puts the magnetic metals Cr, Fe and Co too low in energy beside many of their compounds, so one that has been made can seem unstable, most of all where that element is among its competing phases.", "r²SCAN can give a metal moments that are too large, or that the real one lacks, and can choose the wrong order."], "values": {"sites": {"Ru1": {"isomer_shift_mm_per_s": 0.16, "quadrupole_coupling_mm_per_s": -0.14, "Vzz_1e21_V_per_m2": -1.8, "asymmetry": 0.27, "Vzz_axis": "along b", "contact_hyperfine_field_T": null}, "Ru2": {"isomer_shift_mm_per_s": 0.16, "quadrupole_coupling_mm_per_s": 0.13, "Vzz_1e21_V_per_m2": 1.68, "asymmetry": 0.93, "Vzz_axis": "along b", "contact_hyperfine_field_T": null}, "Ru3": {"isomer_shift_mm_per_s": 0.06, "quadrupole_coupling_mm_per_s": -0.02, "Vzz_1e21_V_per_m2": -0.32, "asymmetry": 0.91, "Vzz_axis": "along c", "contact_hyperfine_field_T": null}}, "mean_isomer_shift_mm_per_s": 0.12}, "structure": {"cell": {"a": 4.21, "b": 5.946, "c": 12.718}, "sites": [["V", "4g", 0, 0.2423, 0], ["V", "8l", 0, 0.2548, 0.3374], ["Fe", "2b", 0, 0.5, 0.5], ["Ru", "2c", 0.5, 0.5, 0], ["Ru", "4i", 0, 0, 0.1703], ["Ru", "4j", 0.5, 0, 0.3324]], "relaxed_in": "r²SCAN", "starting_structure": "a calculated one from the Alexandria database"}, "ground_state": {"method": "r²SCAN", "program": "dft", "energy_above_hull_meV_per_atom": 41, "magnetic_order": "ferrimagnetic"}, "notes_on_the_results": {"notes": ["At Ru1 the calculation gives a contact hyperfine field of size 9.3 T.", "At Ru2 the calculation gives a contact hyperfine field of size 13.5 T.", "At Ru3 the calculation gives a contact hyperfine field of size 2.4 T.", "By Löwdin's projections, Ru1's d orbitals hold 7.35 electrons, and dxy + dx²−y² − (dxz + dyz)/2 − dz² is −0.01, with z along the axis of Vzz; Ru2's d orbitals hold 7.34 electrons, and dxy + dx²−y² − (dxz + dyz)/2 − dz² is +0.01, with z along the axis of Vzz; Ru3's d orbitals hold 7.36 electrons, and dxy + dx²−y² − (dxz + dyz)/2 − dz² is 0.00, with z along the axis of Vzz. These counts move charge from anions to cations, so they compare only between sites with like neighbours, and to about 0.03 electron. A positive imbalance makes Vzz more positive, but uneven p orbitals, which aren't counted, often outweigh it."]}, "run_times": {"this_property": ["r²SCAN single point with electric field gradients, 2 runs (12 atoms, spin-polarised): 47 s (540 k-points) and 75 s (1,125 k-points) on 16 vCPUs (AMD EPYC).", "r²SCAN single point (12 atoms, 576 k-points, spin-polarised): 59 s on 16 vCPUs (AMD EPYC).", "Together these used 48 vCPU-minutes."]}}